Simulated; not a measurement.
{"formula": "Ti3Rh", "space_group": "Immm", "property": "relaxed structure and formation energy", "method": {"name": "r²SCAN", "program": "dft", "known_error": "On alloys and other crystals with few anions or none in our tests, it missed measured formation enthalpies by 0.05 eV per atom and volumes by 1.5% on average. Its competing phases and elements may have used any of our builds. Put on one zero, their energies agreed within 0.13 meV per atom in nine of ten, but about one magnetic run in fifty ended in another state."}, "notes": ["A learned potential took the relaxation's first steps, and DFT finished it. No distortion of lower symmetry was looked for, except any that an order of spins or orbitals brings, so the crystal may be unstable against one.", "The hull is built from a list of measured and predicted phases of these elements, in the same method. Most of those were relaxed by a learned potential and then loosely by DFT, which in a few left the potential's cell as it was.", "In our tests the cohesive energies of 22 transition metals missed by 0.4 eV per atom on average, and a compound carries its elements' errors in proportion.", "The states at the Fermi level are averaged over about 0.1 eV.", "A label such as Ti1 counts that element's sites, in the structure's order.", "The formation energy is relative to ω-Ti (lower in r²SCAN than its usual form) and fcc Rh."], "caution": "Some of these results are doubtful; see the notes after them.", "values": {"formation_energy_eV_per_atom": -0.476, "energy_above_hull_meV_per_atom": 24, "cohesive_energy_eV_per_atom": 5.35, "band_gap_eV": 0.0, "states_at_fermi_level_per_eV_per_atom": 0.85, "unenhanced_sommerfeld_coefficient_mJ_per_K2_per_mol_of_atoms": 2.01, "density_g_per_cm3": 6.56, "volume_Å3_per_atom": 15.61, "magnetic_order": "antiferromagnetic", "kind_of_order_is_decided_in_this_method": false, "net_moment_μB_per_formula_unit": 0.0, "dimensions_of_bonding": 3, "is_polar": false, "nearest_neighbours_Å": {"Ti–Rh": 2.66}, "neighbours": {"Ti1": "4 Rh at 2.70 Å and 10 Ti (4 at 2.85, 2 at 3.09 and 4 at 3.10 Å)", "Ti2": "4 Rh (2 at 2.66 and 2 at 3.26 Å) and 10 Ti at 2.71 to 3.10 Å", "Rh": "12 Ti (4 at 2.66, 4 at 2.70 and 4 at 3.26 Å) and 2 Rh at 3.09 Å"}, "lowest_mixture_of_other_formulas": [{"formula": "Ti2Rh", "space_group": "I4/mmm", "share_of_atoms": 0.75, "formation_energy_eV_per_atom": -0.667, "structure_is_from": "the Materials Project"}, {"formula": "Ti", "share_of_atoms": 0.25}], "energy_above_that_mixture_meV_per_atom": 24}, "structure": {"cell": {"a": 3.092, "b": 4.432, "c": 9.111}, "sites": [["Ti", "2a", 0, 0, 0], ["Ti", "4j", 0.5, 0, 0.2624], ["Rh", "2c", 0.5, 0.5, 0]], "relaxed_in": "r²SCAN", "before_relaxation": {"source": "a guess, made by putting other elements into another crystal's structure, and relaxing or resizing it with learned potentials", "space_group": "Immm", "cell": {"a": 3.086, "b": 4.487, "c": 9.043}, "sites": [["Ti", "2a", 0, 0, 0], ["Ti", "4j", 0.5, 0, 0.2662], ["Rh", "2c", 0.5, 0.5, 0]]}}, "notes_on_the_results": {"notes": ["Another structure of this formula, one built by analogy with a form of Ti₃Ir, in space group Pm-3n, lies 40 meV per atom above the crystal.", "The relaxed crystal is itself among the listed phases, one built by analogy with a form of Ti₃Ru.", "The magnetic order is undecided, since the lowest states are too close to rank with confidence. Only some starts reach its moments, and DFT often gives such a metal moments that the real one lacks, so this one's may not be real.", "In its magnetic order, a distortion strains the crystal by up to 0.2%, which is averaged out in the structure that is given."]}, "run_times": {"relaxation_and_ground_state": ["The learned potential PET-MAD, first guess at the structure, which DFT may not use (4 atoms): 9 s on 4 vCPUs (AMD EPYC).", "r²SCAN single point, 17 runs: from 5 s (4 atoms, 648 k-points, light settings) to 36 s (8 atoms, 324 k-points, spin-polarised, light settings) on 4 vCPUs, summing to 3.9 min.", "r²SCAN single point, 7 runs (8 atoms, spin-polarised): from 7 s (512 k-points, light settings) to 55 s (1,728 k-points) on 16 vCPUs, summing to 1.9 min.", "r²SCAN relaxation, 4 runs (6 steps): from 8 s (4 atoms, 576 k-points, spin-polarised) to 18 s (8 atoms, 288 k-points, spin-polarised) on 16 vCPUs, summing to 46 s.", "r²SCAN single point with band energies (8 atoms, 1,728 k-points, bands at 476 k-points, spin-polarised): 39 s on 16 vCPUs (AMD EPYC).", "Together these used 69 vCPU-minutes."]}}